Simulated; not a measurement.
{"formula": "AgBS2", "space_group": "I-42d", "property": "phonon spectrum", "method": {"name": "harmonic phonons by finite displacements in r²SCAN", "program": "The DFT code for the forces and phonopy 4.13 for the interpolation, with our own scripts for the force constants and sums", "known_error": "In our tests of r²SCAN on insulators without moments, the highest optical frequency at Γ, without any longitudinal shift, was typically 1.3% from the measured one (91 crystals) and the entropy at 298 K 1.2% (62), with nine in ten within about 6 and 4%, but one soft polar mode was 30% too low."}, "notes": ["The force constants are from frozen waves at 4 distinct wavevectors, on a superlattice that is at least 10 Å across.", "The LO–TO splitting is from Born charges and ε∞ found by perturbation theory with r²SCAN.", "The optical frequencies at Γ are without the shift of the longitudinal modes.", "The sums over the modes are given whether or not the crystal survives to each temperature, and leave out anharmonicity and thermal expansion.", "An instability between the calculated wavevectors could be missed, as could a weak one to a uniform strain.", "The Debye temperature is that of a Debye spectrum with the same mean frequency, and can lie far from the usual one, which rests on the sound waves.", "The dispersion's lines are in the reciprocal axes of the conventional cell, and run from Γ up to the wave that doubles the primitive cell. A point with * is interpolated, which is least sure for the lowest branches, and can make a real mode imaginary. At ζ = 0 the longitudinal modes have their shift for that direction.", "Wavevectors q are in the reciprocal axes of the conventional cell.", "The remaining notes are on the crystal's structure and ground state.", "r²SCAN puts Cu's and Ag's filled d levels too high, so such a compound's gap is typically 0.6 to 1.1 eV too narrow, and can close."], "structure": {"cell": {"a": 5.499, "c": 8.539}, "sites": [["Ag", "4a", 0, 0, 0], ["B", "4b", 0, 0, 0.5], ["S", "8d", 0.3397, 0.25, 0.125]], "relaxed_in": "r²SCAN", "starting_structure": "a calculated one from the Alexandria database"}, "values": {"has_imaginary_modes": false, "highest_frequency_cm-1": 688, "optical_frequencies_at_gamma_cm-1": [44, 44, 65, 106, 144, 144, 231, 231, 276, 313, 337, 352, 352, 375, 432, 515, 547, 547, 587, 647, 647], "highest_longitudinal_frequency_at_gamma_cm-1": 681, "frequencies_at_zone_boundary_cm-1": {"q = (1/2, 0, 1/2)": [38, 56, 66, 68, 76, 85, 142, 160, 222, 224, 233, 250, 270, 301, 323, 365, 379, 426, 531, 541, 587, 618, 621, 680], "q = (0, 0, 1)": [41, 41, 67, 67, 74, 74, 202, 202, 240, 240, 254, 254, 266, 266, 294, 294, 398, 398, 546, 546, 578, 578, 688, 688], "q = (1/2, 1/2, 0)": [57, 57, 63, 63, 64, 64, 184, 184, 221, 221, 252, 252, 264, 264, 340, 340, 412, 412, 548, 548, 621, 621, 630, 630]}, "dispersion_cm-1": {"(ζ, 0, 0)": {"ζ = 0": [0, 0, 0, 44, 44, 65, 106, 144, 152, 231, 232, 276, 313, 337, 352, 352, 375, 432, 515, 547, 561, 587, 647, 681], "ζ = 1/4*": [28, 41, 49, 59, 64, 78, 129, 150, 156, 224, 225, 262, 309, 315, 347, 363, 378, 431, 516, 548, 575, 589, 641, 681], "ζ = 1/2*": [51, 57, 61, 68, 76, 87, 159, 178, 182, 224, 228, 232, 295, 302, 332, 357, 381, 422, 526, 550, 579, 617, 623, 683], "ζ = 3/4*": [49, 55, 65, 67, 75, 78, 177, 208, 211, 222, 241, 249, 279, 284, 311, 321, 393, 406, 544, 556, 577, 579, 668, 686], "ζ = 1": [41, 41, 67, 67, 74, 74, 202, 202, 240, 240, 254, 254, 266, 266, 294, 294, 398, 398, 546, 546, 578, 578, 688, 688]}, "(ζ, ζ, 0)": {"ζ = 0": [0, 0, 0, 44, 44, 65, 106, 144, 152, 231, 232, 276, 313, 337, 352, 352, 375, 432, 515, 547, 561, 587, 647, 681], "ζ = 1/8*": [18, 28, 49, 50, 57, 69, 119, 149, 152, 226, 229, 270, 308, 327, 342, 365, 377, 431, 516, 549, 567, 587, 648, 677], "ζ = 1/4*": [35, 47, 57, 57, 77, 83, 152, 161, 166, 221, 225, 256, 290, 321, 324, 375, 384, 427, 521, 555, 582, 591, 648, 666], "ζ = 3/8*": [50, 56, 59, 60, 73, 75, 174, 179, 201, 230, 233, 241, 271, 294, 327, 361, 400, 420, 534, 556, 603, 604, 641, 649], "ζ = 1/2": [57, 57, 63, 63, 64, 64, 184, 184, 221, 221, 252, 252, 264, 264, 340, 340, 412, 412, 548, 548, 621, 621, 630, 630]}, "(0, 0, ζ)": {"ζ = 0": [0, 0, 0, 44, 44, 65, 110, 144, 144, 231, 231, 276, 321, 337, 352, 352, 375, 432, 547, 547, 562, 587, 647, 647], "ζ = 1/4*": [18, 18, 44, 51, 51, 65, 120, 150, 150, 231, 231, 273, 310, 343, 343, 349, 368, 428, 547, 547, 563, 587, 653, 653], "ζ = 1/2*": [30, 30, 63, 64, 64, 66, 157, 170, 170, 231, 231, 266, 296, 322, 322, 349, 366, 421, 546, 546, 567, 587, 668, 668], "ζ = 3/4*": [38, 38, 66, 67, 71, 71, 193, 193, 203, 237, 237, 257, 288, 292, 292, 320, 383, 411, 546, 546, 572, 583, 682, 682], "ζ = 1": [41, 41, 67, 67, 74, 74, 202, 202, 240, 240, 254, 254, 266, 266, 294, 294, 398, 398, 546, 546, 578, 578, 688, 688]}}, "density_of_states": {"bin_width_cm-1": 40, "percent_of_modes": [1, 22, 1, 3, 7, 11, 8, 6, 6, 6, 4, 0, 0, 8, 6, 4, 6, 1]}, "mean_frequency_cm-1": 303, "mean_frequency_by_element_cm-1": {"Ag": 77, "B": 538, "S": 297}, "debye_temperature_of_the_mean_frequency_K": 580, "widest_gap_cm-1": 83, "branch_groups": [{"branches": 6, "range_cm-1": [0, 89], "kinetic_energy_percent": {"Ag": 90}}, {"branches": 12, "range_cm-1": [106, 432], "kinetic_energy_percent": {"S": 86}}, {"branches": 6, "range_cm-1": [515, 688], "kinetic_energy_percent": {"B": 82, "S": 18}}], "zero_point_energy_meV_per_atom": 56.3, "vibrational_free_energy_meV_per_atom": {"50 K": 56, "100 K": 52, "200 K": 38, "298 K": 15, "600 K": -92, "1000 K": -291}, "vibrational_entropy_J_per_K_mol_atoms": {"50 K": 3.8, "100 K": 9.1, "200 K": 18.5, "298 K": 25.9, "600 K": 41.3, "1000 K": 53.6}, "isochoric_heat_capacity_J_per_K_mol_atoms": {"50 K": 5.6, "100 K": 10.3, "200 K": 16.8, "298 K": 20.1, "600 K": 23.5, "1000 K": 24.4}, "isochoric_specific_heat_at_298_K_J_per_g_K": 0.441, "mean_on_site_force_constant_N_per_m": {"Ag": 54, "B": 198, "S": 198}, "rms_displacement_along_one_axis_at_298_K_Å": {"Ag": 0.137, "B": 0.09, "S": 0.093}, "rms_displacement_along_one_axis_at_0_K_Å": {"Ag": 0.05, "B": 0.059, "S": 0.048}, "rms_displacement_by_axis_at_298_K_Å": {"Ag": {"c": 0.145, "perpendicular to c": 0.133}, "B": {"c": 0.094, "perpendicular to c": 0.087}, "S": {"c": 0.108, "perpendicular to c": 0.085}}}, "ground_state": {"method": "r²SCAN", "program": "dft", "energy_above_hull_meV_per_atom": 44, "magnetic_order": "none"}, "notes_on_the_results": {"notes": ["The zone's boundary is listed only where a wave doubles the cell. The softest mode there has 77% of its kinetic energy on Ag and 21% on S. Ag moves furthest.", "The remaining notes are on the crystal's structure and ground state.", "The crystal lies 44 meV per atom above another structure of this formula, one built by analogy with a form of NaBS₂, in space group R3c."]}, "run_times": {"this_property": ["r²SCAN single point, 9 runs (8 atoms, 6×6×6 k-mesh): 13 to 27 s each on 4 vCPUs (AMD EPYC), summing to 3.5 min.", "r²SCAN single point, 23 runs (16 atoms, 108 k-points): 9 to 18 s each on 16 vCPUs, summing to 5.3 min.", "r²SCAN DFPT permittivity and Born charges with their ground state (8 atoms, 5×5×5 k-mesh, further k-points of its own for the field's response): 19 s on 4 vCPUs (AMD EPYC).", "phonopy, phonon spectrum and thermal properties from given force constants (8 atoms): 2 s on 4 vCPUs (Intel Xeon).", "phonopy, phonon density of states from given force constants (8 atoms): 2 s on 4 vCPUs (Intel Xeon).", "phonopy, phonon dispersion from given force constants (8 atoms): 1 s on 4 vCPUs (Intel Xeon).", "Together these used 1.7 vCPU-hours."]}}